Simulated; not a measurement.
{"formula": "CdP2", "space_group": "Pna2_1", "property": "surface energy and band edges", "of": {"face": "(1 0 0)", "termination": "Cd, with P at 0.32 Å beneath it as cut"}, "method": {"name": "r²SCAN on a slab, with HSE06 for the band edges that are marked so", "program": "dft", "known_error": "In our tests on ten faces, ionisation energies were on average 0.4 eV off in HSE06 and 0.8 in r²SCAN, and up to 1.1 and 1.7 too low (MgO), and seven faces' affinities 0.3 and 0.4 eV off on average, and up to 0.9 and 1.2; the surface energy is untested."}, "notes": ["The cut breaks 7.1 Cd–P (2.55 Å) bonds per nm², for the two new faces together.", "The slab is bare and stoichiometric. A learned potential (PET-OMat) chose its cut and starting positions, from which r²SCAN relaxed it, with its middle held. A reconstruction may have been missed.", "The remaining notes are on the crystal's structure and ground state.", "The gap in r²SCAN is typically 20 to 30% too narrow, by our tests."], "values": {"surface_energy_J_per_m2": 0.49, "ionisation_energy_eV": 4.8, "electron_affinity_eV": 3.17, "ionisation_energy_hse06_eV": 5.01, "electron_affinity_hse06_eV": 2.9, "gap_at_face_eV": 1.63, "tensile_surface_stress_averaged_over_directions_N_per_m": -0.1, "outer_atoms_move_out_from_slab_middle_A": {"Cd": -0.42}}, "structure": {"cell": {"a": 9.932, "b": 5.434, "c": 5.202}, "sites": [["Cd", "4a", 0.1521, 0.101, 0], ["P", "4a", 0.0065, 0.7259, 0.1488], ["P", "4a", 0.1201, 0.441, 0.3456]], "relaxed_in": "r²SCAN", "starting_structure": "a measured one from the Crystallography Open Database", "slab": {"atoms": 36, "thickness_A": 29.8, "surface_cell": {"a": 5.2, "b": 5.43, "gamma": 90.0}}}, "ground_state": {"method": "r²SCAN", "program": "dft", "energy_above_hull_meV_per_atom": 0, "magnetic_order": "none"}, "run_times": {"this_property": ["The learned potential PET-OMat, screening and relaxations of candidate slabs, 3 runs (at most 128 atoms): from 90 s (1 face) to 3.1 min (12 faces) on 16 vCPUs (AMD EPYC), summing to 6.5 min.", "r²SCAN relaxation in a fixed cell, 9 runs (cell with vacuum): from 49 s (24 atoms, 12 k-points, 3 steps) to 16 min (72 atoms, 9 k-points, 7 steps) on 16 vCPUs, summing to 42 min.", "r²SCAN single point, 7 runs: from 6 s (12 atoms, 48 k-points) to 48 s (36 atoms, 6 k-points, cell with vacuum) on 4 vCPUs (AMD EPYC), summing to 2.4 min.", "r²SCAN single point, 12 runs: from 18 s (36 atoms, 16 k-points, cell with vacuum) to 4.1 min (36 atoms, 66 k-points, cell with vacuum) on 16 vCPUs (AMD EPYC), summing to 17 min.", "r²SCAN single point with band energies, 3 runs (cell with vacuum): from 2.5 min (36 atoms, 16 k-points, bands at 38 k-points) to 15 min (72 atoms, 9 k-points, bands at 14 k-points) on 16 vCPUs, summing to 22 min.", "r²SCAN single point with band energies, 2 runs (12 atoms, bands at 1 k-point): 6 s (32 k-points) and 8 s (54 k-points) on 4 vCPUs (AMD EPYC).", "HSE06 single point with band energies (12 atoms, 54 k-points, bands at 8 k-points): 2.4 min on 16 vCPUs (Intel Xeon).", "HSE06 single point, 4 runs (cell with vacuum): from 2.1 min (24 atoms, 9 k-points) to 19 min (24 atoms, 12 k-points) on 16 vCPUs (AMD EPYC), summing to 42 min.", "Together these used 35 vCPU-hours.", "These runs were for 4 cuts of its faces together."]}}